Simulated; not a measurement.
{"formula": "Sr4ZnIn", "space_group": "P4/mmm", "property": "electric field gradients and quadrupole couplings", "method": {"name": "r²SCAN", "program": "dft", "known_error": "In our tests on 74 crystals, 83 quadrupole couplings of various elements lay typically 10% from the measured ones, and within 25% four times in five, though small ones can be far off."}, "notes": ["The gradients are for atoms at rest. Vzz is the tensor's principal value of largest size. A coupling is the size of eQVzz/h, for the isotope's tabulated quadrupole moment Q (Stone, IAEA, INDC(NDS)-0833, 2021). A site's number counts its element's sites in the structure's order.", "Spin–orbit coupling is left out, which can move the gradients at and beside In. In our tests it moved some heavy elements' by next to nothing, and Bi's in Bi₂Se₃ by over half."], "caution": "Some of these results are doubtful; see the notes after them.", "values": {"sites": {"Sr1": {"Vzz_1e21_V_per_m2": -0.46, "asymmetry": 0.0, "isotope": "87Sr", "quadrupole_coupling_size_MHz": 3.39, "highest_NQR_line_MHz": 0.565}, "Sr2": {"Vzz_1e21_V_per_m2": 1.28, "asymmetry": 0.0, "isotope": "87Sr", "quadrupole_coupling_size_MHz": 9.41, "highest_NQR_line_MHz": 1.57}, "Zn": {"Vzz_1e21_V_per_m2": 0.42, "asymmetry": 0.0, "isotope": "67Zn", "quadrupole_coupling_size_MHz": 1.24, "highest_NQR_line_MHz": 0.373}, "In": {"Vzz_1e21_V_per_m2": -7.79, "asymmetry": 0.0, "Vzz_axis": "along c", "isotope": "115In", "quadrupole_coupling_size_MHz": 145, "highest_NQR_line_MHz": 24.2}}}, "structure": {"cell": {"a": 4.008, "c": 14.637}, "sites": [["Sr", "2g", 0, 0, 0.3622], ["Sr", "2h", 0.5, 0.5, 0.1268], ["Zn", "1a", 0, 0, 0], ["In", "1d", 0.5, 0.5, 0.5]], "relaxed_in": "r²SCAN", "starting_structure": "a calculated one from the Alexandria database"}, "ground_state": {"method": "r²SCAN", "program": "dft", "energy_above_hull_meV_per_atom": 39, "magnetic_order": "none"}, "notes_on_the_results": {"notes": ["At In, a coarser mesh of k-points changes the gradient by 8%.", "By Löwdin's projections, In's p orbital along the axis of Vzz holds 0.94 electrons, and the two across it 0.69 each on average. These counts move charge from anions to cations, so they compare only between sites with like neighbours, and to about 0.03 electron. In our tests such counts followed large changes of a gradient, but not always those of about 10%.", "At Sr1, Sr2 and Zn, a coarser mesh of k-points may change the gradient by up to a quarter, or by 0.04 × 10²¹ V/m² where it is small."]}, "run_times": {"this_property": ["r²SCAN single point with electric field gradients (6 atoms, 1,600 k-points): 10 s on 16 vCPUs (AMD EPYC).", "r²SCAN single point with electric field gradients (6 atoms, 726 k-points): 18 s on 4 vCPUs (AMD EPYC).", "r²SCAN single point (6 atoms, 392 k-points): 17 s on 4 vCPUs (AMD EPYC).", "Together these used 5.0 vCPU-minutes."]}}